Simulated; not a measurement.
{"formula": "Na3PuTi2S6", "space_group": "C2/m", "property": "magnetic ground state among collinear orders", "method": {"name": "r²SCAN", "program": "dft", "known_error": "On compounds of Ce, Yb and the actinides in our tests, it told rightly whether a magnet has a net moment or is an antiferromagnet in 29 of 41, and gave moments to 30 of 43 that have no magnetic order."}, "notes": ["The moments are spins alone, and a site's is that within a sphere whose radius is about 0.4 of its atom's shortest bond.", "A label such as S1 counts that element's sites, in the structure's order.", "The values with spin–orbit coupling rest on a further run, with no atom moved and the spins started along c. All the others leave it out. A small change in an actinide's spin doesn't show that the coupling matters little.", "The polarisation is averaged over about 0.1 eV.", "A partly filled 5f shell has several states in r²SCAN, and a calculation can end in one that is up to 0.1 eV per atom above the lowest, with another gap and another ranking of the magnetic orders.", "The moments on plutonium are the spins alone, without the orbital moment, which opposes the spin and is usually as large or larger. The real moments on plutonium, and their order, may be quite different, or they may vanish. With five 5f electrons plutonium's real moment is about 1 μB at most, and with six it is zero, so a larger spin here doesn't mean a larger real moment.", "Without a U, r²SCAN can turn an insulating sulfide or selenide with moments into a metal, as r²SCAN did GaV₄S₈ in our tests, though most such metals had no gap in HSE06 either.", "r²SCAN can give a metal moments that are too large, or that the real one lacks, and can choose the wrong order."], "caution": "Some of these results are doubtful; see the notes after them.", "values": {"magnetic_order": "ferromagnetic", "kind_of_order_is_decided_in_this_method": false, "net_moment_μB_per_formula_unit": 7.0, "magnetisation_T": 0.34, "site_moments_μB": {"Pu": 4.66, "Ti": 0.83, "S1": -0.04, "S2": -0.04}, "spin_polarisation_at_fermi_level_percent": 100, "whole_band_gap_of_the_insulating_spin_eV": 2.17, "with_spin_orbit": {"sizes_of_spin_moments_μB": {"Pu": 4.36, "Ti": 0.87}, "net_spin_moment_μB_per_formula_unit": 6.83}, "without_it_on_the_same_k_points": {"sizes_of_spin_moments_μB": {"Pu": 4.66, "Ti": 0.82}, "net_spin_moment_μB_per_formula_unit": 7.0}, "list_of_orders": [{"order": "parallel spins", "energy_meV_per_magnetic_atom": 0}, {"order": "spins opposed in none of the Pu–Ti pairs at 3.75 Å, none of the Ti–Ti pairs at 3.77 Å, all of the Pu–Ti pairs at 6.94 Å and all of the Ti–Ti pairs at 6.95 Å", "energy_meV_per_magnetic_atom": 0.3}, {"order": "spins opposed in half of the Pu–Ti pairs at 3.75 Å, half of the Ti–Ti pairs at 3.77 Å, half of the Pu–Ti pairs at 6.94 Å and 3/4 of the Ti–Ti pairs at 6.95 Å", "energy_meV_per_magnetic_atom": 18.3}, {"order": "spins opposed in all of the Pu–Ti pairs at 3.75 Å, all of the Ti–Ti pairs at 3.77 Å, all of the Pu–Ti pairs at 6.94 Å and half of the Ti–Ti pairs at 6.95 Å", "energy_meV_per_magnetic_atom": 54}, {"order": "Pu opposed to Ti (spins opposed in all of the Pu–Ti pairs at 3.75 Å, none of the Ti–Ti pairs at 3.77 Å, all of the Pu–Ti pairs at 6.94 Å and none of the Ti–Ti pairs at 6.95 Å)", "energy_meV_per_magnetic_atom": 57}]}, "structure": {"cell": {"a": 6.488, "b": 11.336, "c": 6.96, "beta": 108.55}, "sites": [["Na", "2a", 0, 0, 0], ["Na", "4g", 0, 0.3376, 0], ["Pu", "2d", 0, 0.5, 0.5], ["Ti", "4h", 0, 0.1653, 0.5], ["S", "4i", 0.217, 0, 0.7197], ["S", "8j", 0.2509, 0.1804, 0.2843]], "relaxed_in": "r²SCAN", "starting_structure": "a calculated one from the Alexandria database"}, "ground_state": {"method": "r²SCAN", "program": "dft", "energy_above_hull_meV_per_atom": 30}, "notes_on_the_results": {"notes": ["By their coarse meshes of k-points, the list's energies can be several meV off.", "The magnetic order is undecided, since the lowest states are too close to rank with confidence. One of them has opposed spins and no net moment, and the values are for another.", "No state is clearly lower than this one, of those found from 14 collinear starts. The list's distances and energies, per Pu or Ti atom, are from rougher runs with fewer k-points, on the structure relaxed from parallel spins. With the full k-points, and relaxed only where that promised a gain, the best other state lies 0.2 meV per Pu or Ti atom lower. That is so slight that parallel spins are shown by convention. The list leaves out further states, from +18.5 up.", "It is a half-metal, with its gap in the minority spin. r²SCAN puts the filled 5f levels of plutonium too high and the empty ones too low, which can close a gap, and then makes its magnetic order and spin polarisation unreliable.", "Spin–orbit coupling takes the ground state's density of states at the Fermi level from 0.20 to 0.11 per eV per atom."]}}